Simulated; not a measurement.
{"formula": "WSe2", "space_group": "P6_3/mmc", "property": "a dopant's or impurity's charge states, levels and formation energy", "of": {"defect": "interstitial Ru"}, "series": ["Guests between the atoms in WSe2 (P6_3/mmc)", "Ru between the atoms in different crystals"], "results": {"r²SCAN+rVV10": {"method": {"name": "r²SCAN+rVV10 supercell at one k-point, searched from several starting structures in PBEsol, corrected for its size, and set against HSE06's band edges, with the energies of the states that are stable or nearly so from a larger supercell of 114 atoms at four k-points", "program": "VASP 6.6.1 for the supercells and the alignment of the band edges, and our DFT code for the host's permittivities, gap in HSE06 and competing phases, with our own scripts for the search, the relaxations and the size correction", "known_error": "As it's run here, against 10 measured levels of interstitials (all in Si or Ge), this method was 0.08 eV off on average, or 7% of the gap (18% at worst), where guessing mid-gap is 27% off. Any that it didn't find in the gap (2) count as at its edge. That passed our mark. As it's run here, against 33 measured levels of 4d and 5d metals on a site (21 in Si or Ge), this method was 0.18 eV off on average, or 14% of the gap (35% at worst), and mostly too high, where guessing mid-gap is 26% off. Any that it didn't find in the gap (5) count as at its edge. That passed our mark. The tests of the method as it's run here weren't blind: the calculation, and our rules for which values count, were refined after results on those cases had been seen, though nothing was fitted to them. Formation energies were checked only for 8 interstitial 3d metals in Si, and were 0.43 eV (16%) from measured ones on average, and mostly too low.", "formation_energies": "They are VASP's, all lowered by 0.03 eV, which is our DFT code's difference from it on single points at a charge of 0, each with its own elements. That is because VASP's PAW files here are lighter."}, "values": {"host_band_gap_in_HSE06_eV": 1.5, "stable_charges": [2, 1, 0, -1, -2], "transition_levels": [{"charges": "+2/+1", "above_valence_band_eV": 0.19, "below_conduction_band_eV": 1.31}, {"charges": "+1/0", "above_valence_band_eV": 0.52, "below_conduction_band_eV": 0.98}, {"charges": "0/-1", "above_valence_band_eV": 0.93, "below_conduction_band_eV": 0.57}, {"charges": "-1/-2", "above_valence_band_eV": 1.24, "below_conduction_band_eV": 0.26}], "formation_energy_with_fermi_level_at_valence_band_top_eV": {"+2": 3.07, "+1": 3.26, "0": 3.78, "-1": 4.71, "-2": 5.96}, "formation_energy_with_fermi_level_in_mid_gap_eV": 3.78, "growth_for_these_energies": {"favours_the_defect": "most", "chemical_potentials_from_elements_at_0_K_eV": {"Ru": 0.0}, "in_equilibrium_with": ["solid WRu₃ from the Materials Project", "solid RuSe₂ from the Materials Project"]}, "unpaired_electrons": {"+2": 0, "+1": 3, "0": null, "-1": 1, "-2": 0}, "capture_of_a_carrier": {"check_of_the_relaxation_energy": {"method": "r²SCAN+rVV10 in VASP, on its own structures, corrected for each cell's size", "in_the_first_supercell_at_one_k_point_eV": 0.1, "in_114_atoms_with_four_k_points_eV": 0.09}, "charge_before": -1, "captures": "hole", "zero_phonon_line_eV": 0.93, "relaxation_energy_eV": 0.1, "mean_phonon_energy_meV": 27, "huang_rhys_factor": 3.6, "classical_barrier_to_nonradiative_capture_eV": 1.82, "emission_peak_if_radiative_eV": 0.84, "emission_width_at_300_K_eV": 0.17}}, "bader_charges": {"method": "Bader's partition of r²SCAN+rVV10's density in our DFT code, on VASP's structures and spins, in units of e. They are usually much smaller than formal charges.", "by_the_cell's_charge": {"+2": {"guest": 0.52, "nearest_neighbours": [{"element": "Se", "count": 6, "mean_charge": -0.58, "in_the_perfect_crystal": -0.59}]}, "+1": {"guest": 0.34, "nearest_neighbours": [{"element": "Se", "count": 4, "mean_charge": -0.59, "in_the_perfect_crystal": -0.59}]}, "0": {"guest": 0.2, "nearest_neighbours": [{"element": "Se", "count": 4, "mean_charge": -0.59, "in_the_perfect_crystal": -0.59}]}, "−1": {"guest": 0.06, "nearest_neighbours": [{"element": "Se", "count": 4, "mean_charge": -0.58, "in_the_perfect_crystal": -0.59}]}, "−2": {"guest": -0.03, "nearest_neighbours": [{"element": "W", "count": 1, "mean_charge": 1.07, "in_the_perfect_crystal": 1.17}, {"element": "Se", "count": 4, "mean_charge": -0.59, "in_the_perfect_crystal": -0.59}]}}}, "second_code": {"method": "Our DFT code repeated the stable states in r²SCAN+rVV10 as single points on VASP's structures and spins, with its own PAW files and its own energies of the elements. It then searched each for a lower electronic state, with the spin free and the atoms held. The structures, the band edges, any change in a larger supercell and any hydrogen-like estimate are taken from the first calculation, so those aren't checked.", "levels_above_valence_band": {"(+2/+1)": {"VASP_eV": 0.19, "dft_eV": 0.18, "difference_as_percent_of_the_gap": -0.3}, "(+1/0)": {"VASP_eV": 0.52, "dft_eV": 0.53, "difference_as_percent_of_the_gap": 0.4}, "(0/−1)": {"VASP_eV": 0.93, "dft_eV": 0.95, "difference_as_percent_of_the_gap": 1.3}, "(−1/−2)": {"VASP_eV": 1.24, "dft_eV": 1.25, "difference_as_percent_of_the_gap": 0.3}}, "formation_energy_from_the_elements_in_mid_gap": {"VASP_eV": 3.81, "dft_eV": 3.78, "difference_as_percent": -0.7}, "search_by_charge": {"+2": "It found no state more than 0.05 eV lower.", "+1": "It found no state more than 0.05 eV lower.", "0": "It found no state more than 0.05 eV lower.", "−1": "It found no state more than 0.05 eV lower.", "−2": "It found no state more than 0.05 eV lower."}}, "g0w0": {"method": "Our DFT code ran G₀W₀ from r²SCAN, without spin–orbit coupling, on the host's own cell, with a k-mesh of 5×5×2, and on the defect's closed shells, with the supercell's 54 sites and one k-point. A closed shell's quasiparticle gives the level with the atoms held, and our own code corrects that for the cell's size, taking its charge as a point. It also adds the change that treating the layers as dielectric slabs makes to r²SCAN+rVV10's level in that cell. VASP's energy of the relaxation that follows is added where an electron leaves, and subtracted where one arrives. A level that takes several electrons at once is the mean of its steps. These levels weren't converged in the cell's size or checked against measurements, and a d or f level can depend strongly on the functional from which G₀W₀ starts.", "host's_gap_eV": 1.48, "levels": {"(−1/−2)": {"r²SCAN+rVV10's_level_as_percent_of_HSE06's_gap": 83, "G₀W₀'s_level_above_its_valence_band_eV": 1.35, "as_percent_of_its_gap": 91, "steps": [{"from_charge": -2, "to_charge": -1, "G₀W₀'s_level_with_the_atoms_held_eV": 1.28, "r²SCAN+rVV10's_relaxation_energy_eV": 0.08, "change_in_a_larger_supercell_eV": -0.01}]}}}}, "HSE06": {"method": {"name": "HSE06 supercell at one k-point, with the atoms relaxed from where r²SCAN+rVV10 left them after a search in PBEsol, and corrected for its size, with r²SCAN+rVV10's changes of energy in a larger supercell of 114 atoms at four k-points", "program": "Our DFT code, after the semilocal runs in VASP 6.6.1, with our own scripts for the search, the relaxations and the size correction", "known_error": "As it's run here, against 9 measured levels of interstitials (all in Si or Ge), this method was 0.13 eV off on average, or 12% of the gap (28% at worst), where guessing mid-gap is 26% off. Any that it didn't find in the gap (2) count as at its edge. That missed our pass mark, since it lacked over a fifth of the levels. It gave no value for 1 more. As it's run here, against 33 measured levels of 4d and 5d metals on a site (21 in Si or Ge), this method was 0.12 eV off on average, or 10% of the gap (32% at worst), and mostly too high, where guessing mid-gap is 26% off. Any that it didn't find in the gap (6) count as at its edge. That passed our mark. The tests of the method as it's run here weren't blind: the calculation, and our rules for which values count, were refined after results on those cases had been seen, though nothing was fitted to them."}, "values": {"host_band_gap_eV": 1.51, "stable_charges": [2, 1, 0, -1, -2], "transition_levels": [{"charges": "+2/+1", "above_valence_band_eV": 0.2, "below_conduction_band_eV": 1.31}, {"charges": "+1/0", "above_valence_band_eV": 0.6, "below_conduction_band_eV": 0.91}, {"charges": "0/-1", "above_valence_band_eV": 1.08, "below_conduction_band_eV": 0.43}, {"charges": "-1/-2", "above_valence_band_eV": 1.34, "below_conduction_band_eV": 0.17}]}}, "DD-RSH-CAM": {"method": {"name": "DD-RSH-CAM supercell at one k-point, with the atoms relaxed from where r²SCAN+rVV10 left them after a search in PBEsol, and corrected for its size, with r²SCAN+rVV10's changes of energy in a larger supercell of 114 atoms at four k-points", "program": "Our DFT code, after the semilocal runs in VASP 6.6.1, with our own scripts for the search, the relaxations and the size correction", "known_error": "As it's run here, against 9 measured levels of interstitials (all in Si or Ge), this method was 0.23 eV off on average, or 20% of the gap (54% at worst), and mostly too high, where guessing mid-gap is 26% off. Any that it didn't find in the gap (2) count as at its edge. That missed our pass mark, since it lacked over a fifth of the levels. It gave no value for 1 more. As it's run here, against 31 measured levels of 4d and 5d metals on a site (21 in Si or Ge), this method was 0.17 eV off on average, or 13% of the gap (32% at worst), and mostly too high, where guessing mid-gap is 25% off. Any that it didn't find in the gap (6) count as at its edge. That passed our mark. It gave no value for 2 more. The tests of the method as it's run here weren't blind: the calculation, and our rules for which values count, were refined after results on those cases had been seen, though nothing was fitted to them."}, "values": {"host_band_gap_eV": 1.51, "stable_charges": [2, 1, 0, -1, -2], "transition_levels": [{"charges": "+2/+1", "above_valence_band_eV": 0.12, "below_conduction_band_eV": 1.39}, {"charges": "+1/0", "above_valence_band_eV": 0.71, "below_conduction_band_eV": 0.8}, {"charges": "0/-1", "above_valence_band_eV": 1.15, "below_conduction_band_eV": 0.36}, {"charges": "-1/-2", "above_valence_band_eV": 1.37, "below_conduction_band_eV": 0.14}]}}}, "formation_energy_from_the_elements_in_mid_gap": {"about": "The guest comes from its element at 0 K, and any atom that it replaces returns to its own, so no compound limits their chemical potentials. The Fermi level is in the middle of HSE06's gap, and each method has its own lowest charge there. The elements have r²SCAN's structures and magnetic orders in each method, but for weak moments and moves worth under 0.05 eV, and any change that r²SCAN found in a larger supercell is added in each. Unless it's noted otherwise, the r²SCAN and rev-vdW-DF2 values are VASP's, shifted by our DFT code's difference from it on single points in r²SCAN. The HSE06 value comes from the same code and supercells as its levels, with no dispersion forces. The rev-vdW-DF2 value comes from single points in VASP on r²SCAN's structures and spins, at each charge within 0.5 eV of the lowest in r²SCAN. HSE06's and rev-vdW-DF2's formation energies haven't been checked against measurements. HSE06's value rests on elemental Ru, and a hybrid is poorly suited to a metal with partly filled d bands.", "r²SCAN+rVV10": {"program": "VASP, shifted towards our DFT code", "charge": 0, "energy_eV": 3.78}, "HSE06": {"program": "our DFT code", "charge": 0, "energy_eV": 3.46, "by_charge_with_fermi_level_at_valence_band_top_eV": {"+2": 2.65, "+1": 2.85, "0": 3.46, "−1": 4.54, "−2": 5.88}}, "rev-vdW-DF2": {"program": "VASP, shifted towards our DFT code", "charge": 0, "energy_eV": 3.97}, "agreement": {"on_the_sign": "they agree", "spread_eV": 0.51, "spread_as_percent_of_the_mean_size": 14}}, "explaining_quantities": {"about": "These are for the first supercell, and the charges that came out stable, except those whose energy is only an estimate. Each functional relaxes from the last one's structure, and stops once it's predicted to gain under 8 meV more (16 in r²SCAN, after its first step), so distances may be a few hundredths of an Å off its own minimum, or still the last one's. One k-point can split bonds that should be equal, by as much as 6% for a soft centre in a narrow gap, and so a splitting of that size doesn't show a real distortion. A guest's move off its site may be false too. Orbitals are Kohn–Sham ones at the supercell's one k-point, which misses the band edges, and count from that functional's own valence-band top with no correction for the cell's charge, so they aren't transition levels. The nearest atoms needn't all be bonded.", "host_band_edges_on_r²SCAN+rVV10's_structure_with_the_mean_potentials_aligned": {"r²SCAN+rVV10": {"valence_band_top_eV": 0.0, "conduction_band_bottom_eV": 1.12}, "HSE06": {"valence_band_top_eV": -0.2, "conduction_band_bottom_eV": 1.3}}, "host_static_permittivity_in_r²SCAN_principal_values": [6.3, 14.6, 14.6], "r²SCAN+rVV10": {"moments_and_shares": "within VASP's atomic spheres", "by_charge": {"+2": {"nearest_atoms_Å": {"Se": [2.5, 2.5, 2.5, 2.5, 2.5, 2.51]}, "largest_move_of_a_host_atom_Å": 0.11, "the_cell's_moment_μB": 0, "highest_filled_orbital": {"eV": -0.27, "percent_on_the_guest": 2}, "lowest_empty_orbital": {"eV": 0.41, "percent_on_the_guest": 46}}, "+1": {"nearest_atoms_Å": {"Se": [2.36, 2.37, 2.38, 2.38], "W": [2.88]}, "largest_move_of_a_host_atom_Å": 0.26, "the_cell's_moment_μB": 3, "moment_on_the_guest_μB": 1.64, "highest_filled_orbital": {"eV": -0.01, "percent_on_the_guest": 22}, "lowest_empty_orbital": {"eV": 0.53, "percent_on_the_guest": 41}}, "0": {"is_settled": false, "nearest_atoms_Å": {"Se": [2.33, 2.33, 2.35, 2.38], "W": [2.86]}, "largest_move_of_a_host_atom_Å": 0.21, "the_cell's_moment_μB": 2, "moment_on_the_guest_μB": 1.12, "highest_filled_orbital": {"eV": 0.32, "percent_on_the_guest": 42}, "lowest_empty_orbital": {"eV": 0.74, "percent_on_the_guest": 42}}, "-1": {"no_atom_moved_in_this_functional": true, "nearest_atoms_Å": {"Se": [2.31, 2.32, 2.33, 2.33], "W": [2.82]}, "largest_move_of_a_host_atom_Å": 0.16, "the_cell's_moment_μB": 1, "moment_on_the_guest_μB": 0.46, "highest_filled_orbital": {"eV": 0.52, "percent_on_the_guest": 45}, "lowest_empty_orbital": {"eV": 0.82, "percent_on_the_guest": 32}}, "-2": {"no_atom_moved_in_this_functional": true, "nearest_atoms_Å": {"Se": [2.3, 2.32, 2.33, 2.33], "W": [2.76]}, "largest_move_of_a_host_atom_Å": 0.17, "the_cell's_moment_μB": 0, "highest_filled_orbital": {"eV": 0.68, "percent_on_the_guest": 31}, "lowest_empty_orbital": {"eV": 1.5, "percent_on_the_guest": 2}}}}, "HSE06": {"moments_and_shares": "Hirshfeld's and Voronoi's, in our DFT code", "by_charge": {"+2": {"nearest_atoms_Å": {"Se": [2.5, 2.5, 2.5, 2.5, 2.51, 2.51]}, "largest_move_of_a_host_atom_Å": 0.1, "the_cell's_moment_μB": 0, "highest_filled_orbital": {"eV": -0.31, "percent_on_the_guest": 1}, "lowest_empty_orbital": {"eV": 0.9, "percent_on_the_guest": 39}}, "+1": {"nearest_atoms_Å": {"Se": [2.36, 2.39, 2.39, 2.39], "W": [2.89]}, "largest_move_of_a_host_atom_Å": 0.27, "the_cell's_moment_μB": 3, "moment_on_the_guest_μB": 1.83, "highest_filled_orbital": {"eV": -0.09, "percent_on_the_guest": 14}, "lowest_empty_orbital": {"eV": 1.07, "percent_on_the_guest": 28}}, "0": {"nearest_atoms_Å": {"Se": [2.33, 2.33, 2.37, 2.4], "W": [2.85]}, "largest_move_of_a_host_atom_Å": 0.21, "the_cell's_moment_μB": 2, "moment_on_the_guest_μB": 1.23, "highest_filled_orbital": {"eV": 0.3, "percent_on_the_guest": 35}, "lowest_empty_orbital": {"eV": 1.33, "percent_on_the_guest": 27}}, "-1": {"nearest_atoms_Å": {"Se": [2.31, 2.31, 2.32, 2.33], "W": [2.82]}, "largest_move_of_a_host_atom_Å": 0.15, "the_cell's_moment_μB": 1, "moment_on_the_guest_μB": 0.52, "highest_filled_orbital": {"eV": 0.54, "percent_on_the_guest": 38}, "lowest_empty_orbital": {"eV": 1.38, "percent_on_the_guest": 24}}, "-2": {"nearest_atoms_Å": {"Se": [2.3, 2.31, 2.31, 2.31], "W": [2.73]}, "largest_move_of_a_host_atom_Å": 0.16, "the_cell's_moment_μB": 0, "highest_filled_orbital": {"eV": 0.75, "percent_on_the_guest": 25}, "lowest_empty_orbital": {"eV": 1.91, "percent_on_the_guest": 1}}}}, "DD-RSH-CAM": {"moments_and_shares": "Hirshfeld's and Voronoi's, in our DFT code", "by_charge": {"+2": {"nearest_atoms_Å": {"Se": [2.5, 2.5, 2.5, 2.51, 2.51, 2.51]}, "largest_move_of_a_host_atom_Å": 0.1, "the_cell's_moment_μB": 0, "highest_filled_orbital": {"eV": -0.29, "percent_on_the_guest": 1}, "lowest_empty_orbital": {"eV": 0.99, "percent_on_the_guest": 38}}, "+1": {"nearest_atoms_Å": {"Se": [2.36, 2.39, 2.4, 2.4], "W": [2.9]}, "largest_move_of_a_host_atom_Å": 0.28, "the_cell's_moment_μB": 3, "moment_on_the_guest_μB": 1.93, "highest_filled_orbital": {"eV": -0.12, "percent_on_the_guest": 11}, "lowest_empty_orbital": {"eV": 1.19, "percent_on_the_guest": 26}}, "0": {"nearest_atoms_Å": {"Se": [2.33, 2.33, 2.37, 2.4], "W": [2.86]}, "largest_move_of_a_host_atom_Å": 0.21, "the_cell's_moment_μB": 2, "moment_on_the_guest_μB": 1.32, "highest_filled_orbital": {"eV": 0.35, "percent_on_the_guest": 34}, "lowest_empty_orbital": {"eV": 1.41, "percent_on_the_guest": 24}}, "-1": {"nearest_atoms_Å": {"Se": [2.31, 2.31, 2.32, 2.33], "W": [2.83]}, "largest_move_of_a_host_atom_Å": 0.15, "the_cell's_moment_μB": 1, "moment_on_the_guest_μB": 0.6, "highest_filled_orbital": {"eV": 0.57, "percent_on_the_guest": 36}, "lowest_empty_orbital": {"eV": 1.44, "percent_on_the_guest": 23}}, "-2": {"nearest_atoms_Å": {"Se": [2.29, 2.3, 2.31, 2.31], "W": [2.74]}, "largest_move_of_a_host_atom_Å": 0.16, "the_cell's_moment_μB": 0, "highest_filled_orbital": {"eV": 0.72, "percent_on_the_guest": 24}, "lowest_empty_orbital": {"eV": 1.91, "percent_on_the_guest": 1}}}}}, "structure": {"host": {"relaxed_in": "r²SCAN+rVV10", "relaxed_by": "our DFT code", "cell": {"a": 3.3, "c": 13.151}, "sites": [["W", "2c", "1/3", "2/3", 0.25], ["Se", "4f", "1/3", "2/3", 0.6234]], "starting_structure": "a measured one from the Crystallography Open Database"}, "defect_in_r²SCAN+rVV10": {"supercell_vectors_Å": [[9.9, 0.0, 0.0], [4.95, 8.574, 0.0], [0.0, 0.0, 13.151]], "the_16_nearest_atoms_from_the_guest_by_charge_Å": {"+2": [["Se", 0.0, -1.83, 1.7], ["Se", -1.59, 0.93, 1.7], ["Se", 0.01, 1.84, -1.7], ["Se", -1.58, -0.92, -1.71], ["Se", 1.6, -0.92, -1.69], ["Se", 1.6, 0.92, 1.7], ["W", -1.66, -0.96, 3.37], ["W", -1.66, 0.97, -3.37], ["W", 0.01, -1.93, -3.37], ["W", 0.0, 1.93, 3.37], ["W", 1.67, -0.96, 3.37], ["W", 1.67, 0.96, -3.37], ["Se", -3.28, -1.89, 1.67], ["Se", -3.29, 1.9, -1.66], ["Se", 3.29, 1.9, -1.67], ["Se", 3.3, -1.89, 1.66]], "+1": [["Se", 0.01, 0.01, -2.36], ["Se", -1.75, -1.01, 1.24], ["Se", 0.02, 2.02, 1.24], ["Se", 1.76, -0.99, 1.24], ["W", 0.0, 0.0, 2.88], ["Se", -3.28, 0.0, -2.18], ["Se", -1.64, -2.84, -2.17], ["Se", -1.63, 2.86, -2.17], ["Se", 1.66, -2.85, -2.17], ["Se", 3.3, 0.0, -2.18], ["Se", 1.65, 2.86, -2.17], ["Se", 0.01, -3.8, 1.22], ["Se", -3.29, 1.92, 1.22], ["Se", 3.32, 1.92, 1.22], ["W", -1.68, -0.97, -3.88], ["W", 1.71, -0.97, -3.88]], "0, not settled": [["Se", -1.68, -1.06, 1.21], ["Se", 0.12, 0.0, -2.33], ["Se", 0.14, 2.01, 1.21], ["Se", 1.82, -0.97, 1.18], ["W", 0.09, 0.0, 2.86], ["Se", -3.19, -0.02, -2.18], ["Se", -3.18, 1.89, 1.21], ["Se", -1.54, 2.85, -2.18], ["Se", -1.55, -2.85, -2.18], ["Se", 1.74, 2.85, -2.18], ["Se", 1.75, -2.86, -2.18], ["Se", 0.1, -3.81, 1.21], ["Se", 3.39, -0.02, -2.18], ["Se", 3.42, 1.91, 1.21], ["W", -1.58, -0.98, -3.88], ["W", -3.23, -0.01, 2.89]], "-1": [["Se", 0.02, 0.01, -2.31], ["Se", -1.74, -1.0, 1.15], ["Se", 0.03, 2.02, 1.16], ["Se", 1.77, -0.98, 1.16], ["W", 0.01, 0.0, 2.82], ["Se", -3.27, -0.01, -2.21], ["Se", -1.64, -2.83, -2.21], ["Se", -1.62, 2.86, -2.21], ["Se", 1.67, -2.84, -2.21], ["Se", -3.27, 1.91, 1.19], ["Se", 0.02, -3.79, 1.19], ["Se", 3.3, 0.0, -2.21], ["Se", 1.65, 2.86, -2.21], ["Se", 3.32, 1.92, 1.19], ["W", -1.65, -0.96, -3.91], ["W", 0.02, 1.96, -3.91]], "-2": [["Se", 0.01, 0.01, -2.3], ["Se", -1.78, -1.01, 1.09], ["Se", 1.8, -0.99, 1.09], ["Se", 0.04, 2.06, 1.09], ["W", 0.01, 0.01, 2.76], ["Se", -1.63, -2.82, -2.24], ["Se", -3.26, 0.0, -2.24], ["Se", 0.02, -3.78, 1.16], ["Se", -3.27, 1.92, 1.16], ["Se", 1.67, -2.83, -2.24], ["Se", -1.62, 2.86, -2.24], ["Se", 3.29, 0.01, -2.24], ["Se", 1.65, 2.86, -2.24], ["Se", 3.32, 1.92, 1.16], ["W", 1.66, -2.86, 2.83], ["W", -1.65, 2.87, 2.83]]}}}, "notes": {"on all the methods": ["Charges from +4 to −2 were calculated, in a supercell of 54 atoms whose images lie 9.9 Å apart. There, at one mean-value k-point, away from Γ, VASP relaxed 90 defect structures with PBEsol, and then, with r²SCAN+rVV10, the best at each charge that the defect held. A relaxation stops, often at its first step in the second functional, once it is predicted to gain under 4 meV more in the first or 8 meV in the second (16 after its first step), and that gain is counted. One that runs out of steps may have up to 50 meV left. The size correction (after Kumagai and Oba) uses a static permittivity of 6.4 to 14.6 by axis. That correction takes the crystal as uniform, and served for the search's comparisons of sites, structures and spins in PBEsol and r²SCAN+rVV10, and for relaxation energies. For the formation energies and levels it was then replaced, in each functional and supercell, by a like correction for a Gaussian charge in a stack of dielectric slabs, one for each layer, with 0.7 Å of vacuum between them and the same overall permittivities. That includes a dipole across the nearest gap between layers, whose size was matched to the far atoms' potentials. None of the tests against measurements used the slabs. Of the structures in PBEsol, 60 began from random places, at charges of +2, +1, 0, −1 and −2. Where PBEsol left other forms near the best there, the lowest few were relaxed in r²SCAN+rVV10 too. Last, five in PBEsol began from the best structure of a nearby charge. That stage found no clearly lower state that is counted.", "Only its likeliest places and some random ones were calculated, so a lower one may have been missed.", "A guest that takes a host atom's site, and leaves that atom between the others, can count as this defect too, but the search often misses such forms. The values aren't compared with those of the two as separate defects, which may cost less.", "Only the nearest neighbours are listed, so longer bonds may be left out.", "Every value leaves out spin–orbit coupling, which in r²SCAN+rVV10 narrows the host's gap by 0.08 eV (7%).", "The host was relaxed with its symmetry kept. On a coarser k-mesh that both codes took, VASP's gap with the supercell's PAW files differs from our DFT code's in HSE06 by +0.019 eV (+1.3%), and in DD-RSH-CAM by +0.040 eV (+2.7%).", "DD-RSH-CAM's share of exact exchange comes from the electronic permittivity in r²SCAN, and wasn't made self-consistent. Fitted to the screening in the random-phase approximation on r²SCAN's bands, its inverse range is 1.36 Å⁻¹.", "The search can still miss a lower structure. In 91 settled defects of a random sample, twelve further random starting structures at each charge that they held lowered the least energy at some Fermi level by over 0.1 eV in 11, in r²SCAN's first supercell. The median of those falls was 0.4 eV (17% of the gap), and the largest 1.9 eV. Counting unstable charges too, 27 of 424 states fell by over 0.1 eV. This record's values include no such further random structures.", "To scale any error here, 0.1 eV is 6.7% of this crystal's gap in HSE06. The tests and other runs of ours that the methods' notes cite mostly used earlier builds of the programs."], "on r²SCAN+rVV10": ["Aligned by the mean electrostatic potential, HSE06's valence-band top lies 0.20 eV below r²SCAN+rVV10's, and its conduction-band bottom 0.18 eV above r²SCAN+rVV10's, whose gap is 1.12 eV with the supercell's settings. Unless it is said below, a deep level stays put while those edges move, so its depth changes by that edge's shift.", "With r²SCAN+rVV10, VASP also relaxed the states that are stable or nearly so in a larger supercell, of 114 atoms whose images lie 14.4 Å apart, and corrected them likewise. That changed their energies by −0.08 eV at +2, +0.02 eV at +1, +0.02 eV at 0, +0.01 eV at −1 and −0.01 eV at −2. In that cell they and the perfect crystal were last relaxed with four k-points in place of one, which by itself changed their energies by up to 0.02 eV. The results include those changes, while the structures and the relaxation that follows a capture are the first cell's. Any other charge takes the change of the nearest one that was repeated. Counting from the valence-band top, the first cell alone gave (+2/+1) at 0.09 eV; (+1/0) at 0.52 eV; (0/−1) at 0.95 eV; (−1/−2) at 1.25 eV. A still larger cell might move (+2/+1) by up to as much again, either way.", "At a charge of +2, it has 6 Se at 2.50 Å. At a charge of +1, with three unpaired electrons and 61% of the atoms' spin on one Ru, it has 4 Se at 2.37 Å. At a charge of 0, with two unpaired electrons and 62% of the atoms' spin on one Ru, it has 4 Se at 2.33 to 2.38 Å. At a charge of −1, with one unpaired electron and 43% of the atoms' spin on one Ru, it has 4 Se at 2.32 Å. At a charge of −2, it has 4 Se at 2.30 to 2.33 Å and 1 W at 2.76 Å.", "At a charge of −1 the defect can capture a hole from the valence-band top, which frees 0.93 eV. The atoms then move, by 1.5 amu^½ Å in mass-weighted distance, and give 0.10 eV to phonons, so the emission peaks at 0.84 eV. By the forces that set off that motion, the phonons' mean energy is 27 meV, and so the Huang–Rhys factor is 3.6. That makes the band 0.12 eV wide at half its height in the cold, and 0.17 eV at 300 K. The two states' parabolas cross 1.8 eV up, which is the classical barrier to capture without light. Any error in HSE06's gap passes into these energies. Stiff modes rule the phonons' mean energy, so the Huang–Rhys factor is a lower bound. This isn't the light of a transition within Ru's own d or f shells, which wasn't calculated. In our tests of an earlier version of this method in GaN, emission peaks were 0.15 to 0.9 eV too low, or 4 to 26% of its gap.", "Each layer's mean position in its plane was held, since in a supercell one defect can make whole layers slide, as it couldn't in a large crystal. Where Ru has a partly filled d or f shell, its levels are less sure, since r²SCAN misplaces such a shell. The spin isn't settled, since in the first supercell, with no unpaired electrons the charge of 0 lies only about 0.15 eV higher than with two. That near the valence-band top, and at so high a charge, (+2/+1) may not lie in the gap at all, given the error of the correction for the cell's size. That near the conduction-band bottom, and at so high a charge, (−1/−2) may not lie in the gap at all, given the error of the correction for the cell's size.", "These numbers aren't settled, and are only for information. With the Fermi level at the valence-band top, the formation energy came out at 4.86 eV at a charge of +4.", "The level (+2/+1) lies inside r²SCAN's own valence band, and would leave the gap if it moved with that edge to HSE06's.", "The chemical potentials rest on energies at 0 K in r²SCAN+rVV10, by our DFT code, of the elements, the host and any competing phases, each relaxed within its symmetry and searched for lower magnetic states in small cells. Those phases were picked from lists of known and predicted crystals by earlier calculations and learned potentials' estimates, so one may have been missed. Unmeasured cells that seem to be only the host with a little of the guest weren't counted.", "The potentials depend on a compound of which our lists have no measured structure. If it isn't really so stable, the defect would usually cost less."], "on HSE06": ["Our DFT code then relaxed the perfect cell and nine of the defect's structures in HSE06, on the same lattice but without dispersion forces. The perfect cell's atoms moved by up to 0.01 Å, which gained 0.03 eV, and the defect's structures were given the same moves beforehand. The valence-band top and the gap of 1.51 eV are HSE06's by our DFT code for the crystal's own cell, whose atoms were relaxed likewise, but on a k-mesh and with its symmetry kept. That widened the gap by 0.01 eV.", "At each structure's end our DFT code searched for a lower electronic state, with the net spin free. The atoms were held in that search, so it can miss a state that is lower only once they have moved. At a charge of +4 it found a state 0.28 eV lower, with a net moment of 2.0 μB, which isn't counted, since a carrier is in a band or a wide orbital there, which gains too much by exchange with itself in so small a cell.", "With r²SCAN+rVV10, VASP also relaxed the states that are stable or nearly so in a larger supercell, of 114 atoms whose images lie 14.4 Å apart, and corrected them likewise. That changed their energies by −0.08 eV at +2, +0.02 eV at +1, +0.02 eV at 0, +0.01 eV at −1 and −0.01 eV at −2. In that cell they and the perfect crystal were last relaxed with four k-points in place of one, which by itself changed their energies by up to 0.02 eV. HSE06 wasn't run in that cell, and its energies at those charges are given the same changes. A still larger cell might move a level by up to as much again, either way. Any other charge takes the change of the nearest one that was repeated.", "As the Fermi level rises through the gap, the defect's charge goes from +2 to +1, then 0, then −1, then −2. (+2/+1) lies 0.20 eV above the valence-band top and 1.31 eV below the conduction-band bottom. (+1/0) lies 0.60 eV above the valence-band top and 0.91 eV below the conduction-band bottom. (0/−1) lies 1.08 eV above the valence-band top and 0.43 eV below the conduction-band bottom. (−1/−2) lies 1.34 eV above the valence-band top and 0.17 eV below the conduction-band bottom.", "Counting from the valence-band top, the study from r²SCAN+rVV10's energies, in HSE06's gap of 1.50 eV on r²SCAN's structure, has (+2/+1) at 0.19 eV; (+1/0) at 0.52 eV; (0/−1) at 0.93 eV; (−1/−2) at 1.24 eV.", "At a charge of +2, it has 6 Se at 2.50 Å. At a charge of +1, with three unpaired electrons and 61% of the atoms' spin on one Ru, it has 4 Se at 2.36 to 2.39 Å. At a charge of 0, with two unpaired electrons and 61% of the atoms' spin on one Ru, it has 4 Se at 2.33 to 2.40 Å. At a charge of −1, with one unpaired electron and 44% of the atoms' spin on one Ru, it has 4 Se at 2.32 Å. At a charge of −2, it has 4 Se at 2.31 Å and 1 W at 2.73 Å.", "The defect's own relaxation in HSE06 gained 0.01 eV at +4, 0.00 eV at +2, 0.02 eV at +1, 0.02 eV at 0, 0.01 eV at −1 and 0.02 eV at −2.", "At a charge of +1 the defect can capture an electron from the conduction-band bottom, which frees 0.91 eV. The atoms then move, by 1.9 amu^½ Å in mass-weighted distance, and give 0.11 eV to phonons, so the emission peaks at 0.80 eV. By the forces that set off that motion, the phonons' mean energy is 24 meV, and so the Huang–Rhys factor is 4.4. That makes the band 0.12 eV wide at half its height in the cold, and 0.18 eV at 300 K. The two states' parabolas cross 1.5 eV up, which is the classical barrier to capture without light. Any error in HSE06's gap passes into these energies. Stiff modes rule the phonons' mean energy, so the Huang–Rhys factor is a lower bound. This isn't the light of a transition within Ru's own d or f shells, which wasn't calculated. This hybrid's light, as it's calculated here, wasn't checked against measurement.", "Each layer's mean position in its plane was held, since in a supercell one defect can make whole layers slide, as it couldn't in a large crystal. Where Ru has a partly filled d or f shell, its levels are less sure, since its starting structures and spins come from semilocal functionals, and a hybrid too can misplace such a shell. That near the valence-band top, and at so high a charge, (+2/+1) may not lie in the gap at all, given the error of the correction for the cell's size. That near the conduction-band bottom, and at so high a charge, (−1/−2) may not lie in the gap at all, given the error of the correction for the cell's size."], "on DD-RSH-CAM": ["Our DFT code then relaxed the perfect cell and nine of the defect's structures in DD-RSH-CAM, on the same lattice but without dispersion forces. The perfect cell's atoms moved by up to 0.01 Å, which gained 0.02 eV, and the defect's structures were given the same moves beforehand. The valence-band top and the gap of 1.51 eV are DD-RSH-CAM's by our DFT code for the crystal's own cell, whose atoms were relaxed likewise, but on a k-mesh and with its symmetry kept. That widened the gap by 0.01 eV. DD-RSH-CAM's share of exact exchange falls from 100% at short range to 8% at long range, which is the inverse of the crystal's electronic permittivity, and is half way between at 0.4 Å. Where a band edge is made of d levels whose shell isn't full, DD-RSH-CAM's gap can be far too wide: by 1 to 3 eV in the monoxides from MnO to NiO (Liu et al., 2020, J. Phys.: Condens. Matter 32, 015502). In our tests it is 0.7 eV too wide in TiO₂, whose shell is empty, and in LiCoO₂, whose cobalt has no moment, it is 6.5 eV where HSE06 gives 4.2.", "At each structure's end our DFT code searched for a lower electronic state, with the net spin free. The atoms were held in that search, so it can miss a state that is lower only once they have moved. At a charge of +4 it found a state 0.31 eV lower, with a net moment of 2.0 μB, which isn't counted, since a carrier is in a band or a wide orbital there, which gains too much by exchange with itself in so small a cell.", "With r²SCAN+rVV10, VASP also relaxed the states that are stable or nearly so in a larger supercell, of 114 atoms whose images lie 14.4 Å apart, and corrected them likewise. That changed their energies by −0.08 eV at +2, +0.02 eV at +1, +0.02 eV at 0, +0.01 eV at −1 and −0.01 eV at −2. In that cell they and the perfect crystal were last relaxed with four k-points in place of one, which by itself changed their energies by up to 0.02 eV. DD-RSH-CAM wasn't run in that cell, and its energies at those charges are given the same changes. A still larger cell might move a level by up to as much again, either way. Any other charge takes the change of the nearest one that was repeated.", "As the Fermi level rises through the gap, the defect's charge goes from +2 to +1, then 0, then −1, then −2. (+2/+1) lies 0.12 eV above the valence-band top and 1.39 eV below the conduction-band bottom. (+1/0) lies 0.71 eV above the valence-band top and 0.80 eV below the conduction-band bottom. (0/−1) lies 1.15 eV above the valence-band top and 0.36 eV below the conduction-band bottom. (−1/−2) lies 1.37 eV above the valence-band top and 0.14 eV below the conduction-band bottom.", "Counting from the valence-band top, the study from r²SCAN+rVV10's energies, in HSE06's gap of 1.5 eV, has (+2/+1) at 0.19 eV; (+1/0) at 0.52 eV; (0/−1) at 0.93 eV; (−1/−2) at 1.24 eV. That puts (+2/+1) 1.31 eV, (+1/0) 0.98 eV, (0/−1) 0.57 eV and (−1/−2) 0.26 eV below HSE06's conduction-band bottom.", "At a charge of +2, it has 6 Se at 2.51 Å. At a charge of +1, with three unpaired electrons and 64% of the atoms' spin on one Ru, it has 4 Se at 2.36 to 2.40 Å. At a charge of 0, with two unpaired electrons and 64% of the atoms' spin on one Ru, it has 4 Se at 2.33 to 2.40 Å. At a charge of −1, with one unpaired electron and 50% of the atoms' spin on one Ru, it has 4 Se at 2.32 Å. At a charge of −2, it has 4 Se at 2.31 Å and 1 W at 2.74 Å.", "The defect's own relaxation in DD-RSH-CAM gained 0.01 eV at +4, 0.00 eV at +2, 0.03 eV at +1, 0.02 eV at 0, 0.02 eV at −1 and 0.02 eV at −2.", "At a charge of +1 the defect can capture an electron from the conduction-band bottom, which frees 0.80 eV. The atoms then move, by 2.0 amu^½ Å in mass-weighted distance, and give 0.11 eV to phonons, so the emission peaks at 0.69 eV. By the forces that set off that motion, the phonons' mean energy is 24 meV, and so the Huang–Rhys factor is 4.7. That makes the band 0.12 eV wide at half its height in the cold, and 0.19 eV at 300 K. The two states' parabolas cross 1.1 eV up, which is the classical barrier to capture without light. Any error in DD-RSH-CAM's gap passes into these energies. Stiff modes rule the phonons' mean energy, so the Huang–Rhys factor is a lower bound. This isn't the light of a transition within Ru's own d or f shells, which wasn't calculated. This hybrid's light, as it's calculated here, wasn't checked against measurement.", "Each layer's mean position in its plane was held, since in a supercell one defect can make whole layers slide, as it couldn't in a large crystal. Where Ru has a partly filled d or f shell, its levels are less sure, since its starting structures and spins come from semilocal functionals, and a hybrid too can misplace such a shell. That near the valence-band top, and at so high a charge, (+2/+1) may not lie in the gap at all, given the error of the correction for the cell's size. That near the conduction-band bottom, and at so high a charge, (−1/−2) may not lie in the gap at all, given the error of the correction for the cell's size.", "The charge −1 is stable by only 0.11 eV, which is within this method's error, so it may not be stable at all."]}, "run_times": ["HSE06 single point, with a search for lower states, in our DFT code, 2 runs (54 to 55 atoms): 324 to 1,138 s each on 8 vCPUs (AMD EPYC).", "HSE06 relaxation, with a search for lower states, in our DFT code, 10 runs (54 to 55 atoms): 204 to 9,433 s each on 8 vCPUs (AMD EPYC, Intel Xeon).", "HSE06 band edges of the host in our DFT code, 2 runs (6 atoms): 7 to 9 s each on 16 vCPUs (AMD EPYC).", "HSE06 relaxation of the host's own cell in our DFT code (6 atoms): 26 s on 8 vCPUs (Intel Xeon).", "DD-RSH-CAM single point, with a search for lower states, in our DFT code, 2 runs (54 to 55 atoms): 507 to 1,094 s each on 8 vCPUs (AMD EPYC).", "DD-RSH-CAM relaxation, with a search for lower states, in our DFT code, 10 runs (54 to 55 atoms): 276 to 8,200 s each on 8 vCPUs (AMD EPYC, Intel Xeon).", "DD-RSH-CAM band edges of the host in our DFT code, 2 runs (6 atoms): 6 to 12 s each on 16 vCPUs (AMD EPYC).", "DD-RSH-CAM relaxation of the host's own cell in our DFT code (6 atoms): 17 s on 8 vCPUs (Intel Xeon).", "HSE06 single point of a reference in our DFT code (2 atoms): 35 s on 8 vCPUs (AMD EPYC).", "r²SCAN+rVV10 single point, with a search for lower states, in our DFT code, 6 runs (54 to 55 atoms): 113 to 282 s each on 8 vCPUs (AMD EPYC, Intel Xeon).", "r²SCAN+rVV10 single point of a reference in our DFT code (2 atoms): 4 s on 8 vCPUs (AMD EPYC).", "G₀W₀ of the host in our DFT code (6 atoms): 12 s on 16 vCPUs (AMD EPYC).", "G₀W₀ of a doped supercell in our DFT code (55 atoms): 123 s on 16 vCPUs (Intel Xeon)."]}